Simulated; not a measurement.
{"formula": "Pt2SeS3", "space_group": "C2/m", "property": "Seebeck coefficient against doping and temperature", "of": {"carriers": "electrons"}, "method": {"name": "Boltzmann equation at a constant relaxation time, on HSE06's bands with spin–orbit coupling, as our own script fitted them to its levels and r²SCAN's", "program": "The DFT code and BoltzTraP2 26.3.1", "known_error": "In our tests on 16 doped crystals with gaps under 1 eV in r²SCAN, it missed 66 measured coefficients by 20 μV/K in the median, and nine in ten by under 70."}, "notes": ["BoltzTraP2 interpolated the bands from 586 k-points that symmetry leaves distinct, and misses further points near the edges by about 2 meV.", "Each mass is that of one parabolic band with as many electrons and the same conductivity or Seebeck coefficient.", "The values without an axis are for grains of all orientations side by side. In so low a symmetry the axes are the conductivity's principal ones, which are found anew at each doping and temperature.", "While one sign of carrier conducts, the coefficient depends on how the relaxation time changes with energy, and not on its length. The second set of values has scattering in proportion to the density of states, which in doped crystals missed measurements by more, nearly always falling short, and sometimes had the wrong sign.", "Doping only moves the Fermi level in the static crystal's bands, which is crude at 10²¹ per cm³. Phonon drag and polarons are left out, and whether the crystal can be so doped or so heated isn't calculated."], "caution": "The crystal's structure or ground state is in some doubt; see the notes after the results.", "structure": {"cell": {"a": 15.162, "b": 3.567, "c": 12.349, "beta": 131.97}, "sites": [["Pt", "4i", 0.2466, 0, 0.121], ["Pt", "4i", 0.2524, 0, 0.625], ["Se", "4i", 0.1252, 0, 0.1906], ["S", "4i", 0.1465, 0, 0.7059], ["S", "4i", 0.3602, 0, 0.5471], ["S", "4i", 0.3606, 0, 0.0514]], "relaxed_in": "r²SCAN+rVV10", "starting_structure": "a calculated one from the Alexandria database"}, "values": {"net_doping_per_cm3": [1e+18, 1e+19, 1e+20, 1e+21], "seebeck_coefficient_microvolt_per_K": {"300 K": [-562, -365, -181, -65], "600 K": [-666, -469, -276, -111], "900 K": [-719, -523, -327, -144]}, "seebeck_coefficient_with_scattering_by_density_of_states_microvolt_per_K": {"300 K": [-511, -314, -130, -37], "600 K": [-597, -399, -207, -64], "900 K": [-651, -454, -259, -89]}, "seebeck_coefficient_by_axis_microvolt_per_K": {"best conducting": {"300 K": [-551, -354, -169, -63], "600 K": [-654, -456, -264, -108], "900 K": [-710, -514, -318, -140]}, "second": {"300 K": [-569, -372, -190, -70], "600 K": [-678, -480, -286, -115], "900 K": [-726, -530, -333, -145]}, "third": {"300 K": [-589, -392, -203, -58], "600 K": [-680, -482, -286, -112], "900 K": [-728, -532, -335, -152]}}, "conductivity_over_relaxation_time_1e18_per_ohm_m_s": {"300 K": [0.046, 0.46, 4.7, 48], "600 K": [0.047, 0.47, 4.7, 45], "900 K": [0.045, 0.45, 4.4, 41]}, "conductivity_over_relaxation_time_by_axis_1e18_per_ohm_m_s": {"best conducting": {"300 K": [0.073, 0.73, 7.1, 62], "600 K": [0.067, 0.67, 6.6, 59], "900 K": [0.061, 0.61, 6.0, 54]}, "second": {"300 K": [0.046, 0.46, 4.8, 57], "600 K": [0.051, 0.51, 5.2, 54], "900 K": [0.051, 0.51, 5.1, 49]}, "third": {"300 K": [0.018, 0.18, 2.1, 24], "600 K": [0.022, 0.22, 2.3, 23], "900 K": [0.022, 0.22, 2.2, 21]}}, "undoped_seebeck_coefficient_microvolt_per_K": {"900 K": -406}, "undoped_seebeck_coefficient_with_scattering_by_density_of_states_microvolt_per_K": {"900 K": -545}, "undoped_seebeck_coefficient_by_axis_microvolt_per_K": {"best conducting": {"900 K": -466}, "second": {"900 K": -370}, "third": {"900 K": -341}}, "undoped_conductivity_over_relaxation_time_1e18_per_ohm_m_s": {"900 K": 0.0028}, "undoped_conductivity_over_relaxation_time_by_axis_1e18_per_ohm_m_s": {"best conducting": {"900 K": 0.0037}, "second": {"900 K": 0.0033}, "third": {"900 K": 0.0015}}, "undoped_carriers_of_each_sign_per_cm3": {"900 K": 4.5e+16}, "fermi_level_above_the_conduction_band_bottom_eV": {"300 K": [-0.1, -0.04, 0.03, 0.19], "600 K": [-0.26, -0.14, -0.02, 0.18], "900 K": [-0.45, -0.27, -0.08, 0.15]}, "conductivity_mass_in_electron_masses": {"300 K": [0.62, 0.62, 0.6, 0.59], "600 K": [0.6, 0.6, 0.6, 0.62], "900 K": [0.63, 0.63, 0.64, 0.68]}, "seebeck_mass_in_electron_masses": {"300 K": [1.7, 1.7, 1.8, 2.2], "600 K": [1.9, 1.9, 1.9, 2.0], "900 K": [1.9, 1.9, 1.9, 1.9]}, "highest_power_factor_over_relaxation_time_1e10_W_per_m_K2_s": {"300 K": 21, "600 K": 58, "900 K": 87}, "doping_at_that_power_factor_per_cm3": {"300 K": 7e+20, "600 K": 7e+20, "900 K": 8e+20}, "seebeck_coefficient_at_that_power_factor_microvolt_per_K": {"300 K": -80, "600 K": -136, "900 K": -161}, "with_a_coefficient_of_at_least_100_microvolt_per_K": {"highest_power_factor_over_relaxation_time_1e10_W_per_m_K2_s": {"300 K": 20}, "doping_at_that_power_factor_per_cm3": {"300 K": 4e+20}, "seebeck_coefficient_at_that_power_factor_microvolt_per_K": {"300 K": -100}}, "gap_of_these_bands_eV": 1.45}, "ground_state": {"method": "r²SCAN+rVV10", "program": "dft", "energy_above_hull_meV_per_atom": 17, "magnetic_order": "none"}, "notes_on_the_results": {"notes": ["The bands are r²SCAN's, corrected by a fit to HSE06's own levels at 53 k-points. Near the edges the fit misses a point that is left out of it by about 11 meV, on average.", "The bands have a gap of 1.45 eV, against a gap of 0.99 eV in r²SCAN with spin–orbit coupling.", "Within 0.3 eV of their bottom, the conduction bands have minima at a point near k = (0.85, 0.26, −0.5) (2 valleys), at a point near k = (0.01, 0.49, 0) (2 valleys, 0.06 eV higher), at a point near k = (0.2, 0.26, −0.49) (4 valleys, 0.11 eV higher) and at a point near k = (0.54, 0, 0.02) (2 valleys, 0.12 eV higher). Here k is in the reciprocal axes of the conventional cell. Near the valence band's top the fit misses one of HSE06's own levels by 48 meV. Valleys with a barrier of under 15 meV between them count as one.", "The undoped values hang on the gap, and the coefficient above all on the assumption that electrons and holes have the same relaxation time. At 900 K they hold only for a perfect crystal, since a real one's defects can outnumber so few carriers. At 300 and 600 K the gap is too wide for the sums to give them.", "The highest power factor is sought among the dopings of 10¹⁷ to 10²¹ per cm³ that give the coefficient the carriers' own sign, and leave the Fermi level within 0.5 eV of the gap. At 300 K its coefficient is under 100 μV/K in size, so the carriers' own conduction of heat would leave a poor thermoelectric.", "The remaining notes are on the crystal's structure and ground state.", "At its size, the gap in r²SCAN+rVV10 is typically 20 to 40% too narrow, by our tests, and can be under half the real one."]}, "run_times": {"this_property": ["r²SCAN single point, 2 runs (12 atoms): 9 s (48 k-points) and 20 s (192 k-points) on 4 vCPUs (AMD EPYC).", "r²SCAN single point with band energies, 2 runs (12 atoms, 48 k-points): 8 s (bands at 91 k-points) and 10 s (bands at 81 k-points) on 16 vCPUs (AMD EPYC).", "r²SCAN single point with band energies, 2 runs (12 atoms, 48 k-points): 11 s (bands at 15 k-points) and 15 s (bands at 45 k-points) on 4 vCPUs (AMD EPYC).", "r²SCAN+SOC single point with band energies, 10 runs (12 atoms, 48 k-points): from 12 s (bands at 11 k-points) to 42 s (bands at 99 k-points) on 16 vCPUs (AMD EPYC), summing to 4.9 min.", "Gaussian-process model of a hybrid's correction to the bands, 4 runs: 3 s each on 4 vCPUs (AMD EPYC), summing to 12 s.", "HSE06+SOC single point with band energies, 4 runs (12 atoms, 24 k-points, light settings): from 1.7 min (bands at 9 k-points) to 2.4 min (bands at 12 k-points) on 16 vCPUs (AMD EPYC), summing to 8.2 min.", "BoltzTraP2, band interpolation and Boltzmann transport (12 atoms, 13 bands, 586 irreducible k-points): 10 s on 4 vCPUs (AMD EPYC).", "BoltzTraP2, band interpolation and search for valleys (12 atoms, 13 bands, 586 irreducible k-points): 7 s on 4 vCPUs (AMD EPYC).", "Together these used 3.7 vCPU-hours."]}}